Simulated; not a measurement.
{"property": "core-level binding energies and their shifts (XPS)", "surface": "Mo(110), with half a layer of O in threefold hollows (2×1)", "species": "SiMe3Cl (chlorotrimethylsilane), adsorbed whole. Its Cl is bonded to 1 Mo of the surface.", "structure_from": "r²SCAN+rVV10 in our DFT code relaxed it, after a search with a learned potential. It's the lowest structure found in which the adsorbate stays whole, but the search also met a lower product of a reaction. In that functional it lies at -0.73 eV from the clean slab and the free adsorbate.", "series": ["Core levels after adsorption of trimethylsilyl compounds, Me3SiX, on Mo(110), with half a layer of O in threefold hollows (2×1), changing the group X", "Core levels after adsorption of SiMe3Cl on metals with adsorbed O, changing the metal, with its usual cover of O", "Core levels after adsorption of SiMe3Cl on the metals, nitrides and oxides that meet in selective deposition, changing the surface"], "slab": "The slab was cut from the bulk crystal, with 4 atomic layers. The lowest 2 are held at the bulk's places. Here its cell has 64 Mo, 8 O, Si, 3 C, 9 H and Cl in all, on 1.12 nm², which makes 0.89 of the added species per nm². The pattern of O is borrowed from W(110).", "definition": "A binding energy is the energy that takes one electron out of that atom's core shell, with the other electrons relaxed and the nuclei held, as in the main line of an X-ray photoelectron spectrum (XPS). It counts from the Fermi level. For a shift from a gas, the clean face's work function is added. A shift is this line less the other, so that a positive one is a higher binding energy. Its initial-state part is the change in the depth of the shell's Kohn–Sham level without a hole, and its final-state part is the rest, which is negative where the hole is better screened. Satellites, multiplets and vibrations are left out.", "method": "Plane-wave PAW DFT in VASP 6.6.1, in r²SCAN, RPBE and PBEsol, all on that one structure, with a cutoff of 450 eV, real-space projectors, Gaussian smearing of 0.15 eV, a Γ-centred 3×3 mesh, and the Coulomb kernel cut off across the vacuum. The PAW files are Mo_sv, O, Si_GW, C, H and Cl_GW. Each energy is the difference of two self-consistent total energies, with and without the hole (ΔSCF). The hole is spherical and has no spin, and the rest of the core is frozen. The runs have no spin. The electron goes to the Fermi level. Our own classical correction, for a charge and its mirror image with the calculated dipole, takes out the repulsion of the hole's periodic images. Charges are Bader's, from critic2, and count the hole's own. They're only a rough guide to a shift, since a hole makes its atom's basin swell, and the border between two atoms of one element moves easily. So a species' gain of Bader electrons overstates what the hole draws from the slab, most of all where its atom is bonded to the surface. A bond here is a distance within about 0.4 Å of the sum of two covalent radii.", "scale": "The calculation gives only differences, so each functional is made to match one measured line of each element, which no shift depends on: Si 2p3/2 at 107.1 eV in SiH4 gas (our estimate from the 107.3 eV that Ozaki et al., 2016 give for Si 2p, which we take for the doublet's centre); Cl 2p3/2 at 207.39 eV in HCl gas (as given by Beach, 1985); C 1s at 290.84 eV in CH4 gas (as given by Wang and Chong, 2025); Mo 3d5/2 at 227.9 eV from the Fermi level in molybdenum (as given by the X-Ray Data Booklet).", "known_errors": "Our lab check was on faces of metals, clean and with atoms or small molecules. r²SCAN missed 19 measured shifts of the substrate's own top atoms by 0.07 eV on average, or 20% of their mean size (RPBE by 0.06 eV and PBEsol by 0.06 eV), and by 0.1 at most, and had the right sign in 15 of the 15 of 0.2 eV or more. It missed 34 binding energies by 0.20 eV on average, or 0.05% (RPBE by 0.26 eV and PBEsol by 0.27 eV), and by 0.7 at most. In a change of those from one species or surface to another it missed by 0.29 eV, or 23% of the changes' mean size. That met our own marks. It had no case like this one, with such a species on this sort of substrate, so these values' errors may be larger. On the molecules by which we chose the PAW files, r²SCAN's shifts differed on average from those of all-electron PySCF, whose whole core relaxes, by 0.18 eV for Si (7%; 6 molecules; 0.11 eV in the final-state part alone), 0.09 eV for Cl (3%; 7 molecules; 0.03 eV in the final-state part alone), 0.05 eV for C (1%; 10 molecules; 0.03 eV in the final-state part alone) and 0.17 eV for Mo (3%; 4 molecules; 0.04 eV in the final-state part alone). In tests on Al, Cu or Ru, a line moved by 0.02 eV on average and 0.07 at most with the holes twice as far apart, at the same coverage (6 holes, in PBEsol); by 0.01 eV on average and 0.02 at most with a finer k-mesh (6 holes, in PBEsol); by 0.04 eV on average and 0.14 at most with a cutoff of 600 eV and exact projectors (6 holes, in r²SCAN). At the top of a tall species the holes' distance moved one by 0.11 eV. No thicker slab of a metal was tested. No shift of a surface species from a free molecule was checked against measurements, and such a one also has the error of the face's vacuum level. The lines are for this coverage, and include the field of the species in the other cells. In three PBEsol tests outside metals, a quarter of the coverage moved a line by 0.14 to 0.37 eV, or 14 to 27% of the species' change to the vacuum level. A line also depends on its structure: bonds 0.02 Å shorter moved one molecule's Hf 4f by 0.22 eV.", "substrate": {"about": "Its own lines are of a hole in a supercell of 64 atoms of the bulk crystal, at the slab's calculated lattice. The scales' crystals have lattices of their own, so even a pure metal's line can differ a little from the one that sets its scale.", "binding_energy_eV": {"Mo 3d5/2": {"r²SCAN": 227.9, "RPBE": 227.9, "PBEsol": 227.9}}, "clean_face's_work_function_eV": {"r²SCAN": 5.09, "RPBE": 4.9, "PBEsol": 5.16}, "work_function_with_the_species_in_r²SCAN_eV": 3.98}, "lines": [{"line": "Si 2p3/2", "atom": "Si1", "which_is": "Si in SiMe3Cl, bonded to 3 C and Cl", "atoms_like_it_with_itself": 1, "bond_lengths_ang": {"C": [1.85, 1.85, 1.86], "Cl": [2.15]}, "height_over_the_clean_face's_outermost_heavy_atom_ang": 3.0, "binding_energy_eV": {"r²SCAN": 101.42, "RPBE": 101.35, "PBEsol": 101.28}, "shifts": [{"from": "free SiMe3Cl's Si bonded to 3 C and Cl", "eV": {"r²SCAN": -0.4, "RPBE": -0.56, "PBEsol": -0.46}, "initial-state_part_in_r²SCAN_eV": 1.31, "final-state_part_in_r²SCAN_eV": -1.71}], "in_r²SCAN": {"bader_charge_without_and_with_the_hole_e": [2.78, 1.77], "species'_gain_of_bader_electrons_with_the_hole": 0.48, "correction_for_the_hole's_images_already_included_eV": -0.14}}, {"line": "Cl 2p3/2", "atom": "Cl2", "which_is": "Cl in SiMe3Cl, bonded to Si, and to Mo of the surface", "atoms_like_it_with_itself": 1, "bond_lengths_ang": {"Si": [2.15], "surface Mo": [2.82]}, "height_over_the_clean_face's_outermost_heavy_atom_ang": 1.5, "binding_energy_eV": {"r²SCAN": 199.75, "RPBE": 199.73, "PBEsol": 199.67}, "shifts": [{"from": "free SiMe3Cl's Cl bonded to Si", "eV": {"r²SCAN": -0.48, "RPBE": -0.63, "PBEsol": -0.5}, "initial-state_part_in_r²SCAN_eV": 1.9, "final-state_part_in_r²SCAN_eV": -2.38}], "in_r²SCAN": {"bader_charge_without_and_with_the_hole_e": [-0.75, -0.09], "species'_gain_of_bader_electrons_with_the_hole": 0.3, "correction_for_the_hole's_images_already_included_eV": -0.09}}, {"line": "C 1s", "atom": "C3", "which_is": "C in SiMe3Cl, bonded to 3 H and Si", "atoms_like_it_with_itself": 3, "bond_lengths_ang": {"H": [1.09, 1.09, 1.09], "Si": [1.85]}, "height_over_the_clean_face's_outermost_heavy_atom_ang": 2.5, "doubt": "With a hole in every cell the work function is under 2 eV, so the species probably draws too many electrons. In one such test, putting the holes twice as far apart cut those by 30%, and the line by 0.11 eV.", "binding_energy_eV": {"r²SCAN": 284.4, "RPBE": 284.48, "PBEsol": 284.37}, "shifts": [{"from": "free SiMe3Cl's C bonded to 3 H and Si", "eV": {"r²SCAN": -0.65, "RPBE": -0.73, "PBEsol": -0.68}, "initial-state_part_in_r²SCAN_eV": 1.08, "final-state_part_in_r²SCAN_eV": -1.73}], "in_r²SCAN": {"bader_charge_without_and_with_the_hole_e": [-0.77, -1.44], "species'_gain_of_bader_electrons_with_the_hole": 0.24, "range_of_the_like_atoms'_initial-state_shifts_from_this_one_eV": [-0.14, 0.11], "correction_for_the_hole's_images_already_included_eV": -0.19}}, {"line": "Mo 3d5/2", "atom": "Mo4", "which_is": "surface Mo bonded to O and 10 Mo, and to Cl of the species", "atoms_like_it_with_itself": 1, "bond_lengths_ang": {"O": [2.06], "Mo": "2.60 to 3.21", "species Cl": [2.82]}, "height_over_the_clean_face's_outermost_heavy_atom_ang": -1.1, "binding_energy_eV": {"r²SCAN": 228.12, "RPBE": 228.07, "PBEsol": 228.07}, "shifts": [{"from": "the substrate's own line", "eV": {"r²SCAN": 0.22, "RPBE": 0.17, "PBEsol": 0.18}, "initial-state_part_in_r²SCAN_eV": 0.37, "final-state_part_in_r²SCAN_eV": -0.15}], "in_r²SCAN": {"bader_charge_without_and_with_the_hole_e": [0.44, 0.01], "correction_for_the_hole's_images_already_included_eV": 0.0}}], "agreement_of_the_functionals": {"shifts_whose_sign_they_agree_on": 4, "shifts_whose_sign_they_disagree_on": 0, "their_mean_span": "0.11 eV, or 25% of the shifts' mean size"}, "clean_face's_top_atoms'_binding_energies_in_r²SCAN_eV": ["Mo bonded to 2 O and 10 Mo, 1.1 Å deep: 228.29", "Mo bonded to O and 10 Mo, 1.2 Å deep: 228.05", "Mo bonded to 14 Mo, 3.4 Å deep: 228.01"], "structure": {"about": "In Å, with z along the outward normal. The atoms with lines are numbered, and the rest of the species and the slab's nearest atoms follow.", "cell_ang": [[10.891, 0.0, 0.0], [-3.63, 10.268, 0.0], [0.0, 0.0, 24.0]], "atoms": ["Si1 0.00 0.00 0.00", "Cl2 -0.15 -1.57 -1.46", "C3 -1.21 1.31 -0.49", "Mo4 0.79 -1.33 -4.11", "H -1.32 2.03 0.33", "H -0.86 1.87 -1.36", "H -2.19 0.90 -0.72", "C 1.76 0.57 0.04", "H 1.90 1.23 0.91", "H 2.45 -0.27 0.13", "H 2.00 1.13 -0.86", "C -0.52 -0.88 1.55", "H 0.16 -1.71 1.78", "H -0.49 -0.19 2.40", "H -1.53 -1.28 1.46", "O 2.28 -0.44 -2.99", "O 1.31 2.08 -3.01", "Mo -1.82 -1.42 -4.11", "Mo 1.70 -3.88 -4.19", "Mo 1.80 -0.10 -6.33", "Mo -0.02 -2.65 -6.38", "Mo -0.12 1.27 -4.22", "Mo 3.65 -1.42 -4.13", "O -3.24 -0.48 -3.00", "O 3.11 -3.04 -3.00", "Mo -0.93 -0.10 -6.38", "O -2.36 -3.07 -3.02", "Mo 2.74 1.15 -4.14", "Mo -0.91 -4.00 -4.13", "Mo 2.70 -2.66 -6.33", "O -4.14 2.09 -3.00", "Mo -2.71 1.15 -4.13", "Mo -1.03 3.83 -4.19", "O 0.38 4.65 -3.00"]}, "run_times": ["the ground state of a slab in VASP, in PBEsol and then RPBE and then r²SCAN (86 atoms): 2,371 s on 16 vCPUs (AMD EPYC).", "a core hole of a slab in VASP, in PBEsol and then RPBE and then r²SCAN, 4 runs (86 atoms): 3,263 to 5,893 s each on 16 vCPUs (AMD EPYC, Intel Xeon)."]}